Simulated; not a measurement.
{"formula": "BaV2(P2O7)2", "space_group": "P-1", "property": "surface energy and band edges", "of": {"face": "(0 1 0)", "termination": "half a plane of Ba, with O at 0.14 Å beneath it as cut"}, "method": {"name": "r²SCAN+U (U = 1 eV on V) on a slab, with HSE06 for the band edges that are marked so", "program": "dft", "known_error": "Magnets with a gap are untested, and on ten faces of other crystals ionisation energies were on average 0.8 eV too low in r²SCAN and 0.4 eV off in HSE06, and up to 1.7 and 1.1 too low. No slab in those tests had a U."}, "notes": ["The slab was started in the crystal's magnetic order, and no other was tried at the face.", "The moments are sizes, for each element's outermost atoms, however deep those lie. Each is within a sphere whose radius is about 0.4 of its atom's shortest bond, so a change in that bond at the face changes the value by that alone.", "The cut leaves half of one plane on each side, and a face that ends in a whole plane can have very different values.", "The cut breaks 10.5 Ba–O (2.79 to 3.11 Å) and 4.2 V–O (2.03 Å) bonds per nm², for the two new faces together.", "The slab is bare and stoichiometric. A learned potential (PET-OMat) chose its cut and starting positions, from which r²SCAN+U relaxed it, with its middle held. A reconstruction may have been missed.", "The remaining notes are on the crystal's structure and ground state.", "In our tests on oxides, the gap in r²SCAN with a U missed measured ones by 0.5 eV on average, and was about as often too wide as too narrow.", "r²SCAN+U can choose the wrong magnetic order, or give one to a crystal that really has none."], "caution": "Some of these results are doubtful; see the notes after them.", "structure": {"cell": {"a": 6.158, "b": 6.31, "c": 7.912, "alpha": 96.44, "beta": 101.26, "gamma": 105.72}, "sites": [["Ba", "1a", 0, 0, 0], ["V", "2i", 0.3789, 0.6946, 0.2296], ["P", "2i", 0.1854, 0.47, 0.8096], ["P", "2i", 0.4792, 0.2468, 0.3341], ["O", "2i", 0.0628, 0.6764, 0.2612], ["O", "2i", 0.2176, 0.6462, 0.9674], ["O", "2i", 0.261, 0.601, 0.6589], ["O", "2i", 0.3108, 0.3609, 0.2429], ["O", "2i", 0.3355, 0.3144, 0.8463], ["O", "2i", 0.4327, 0.0233, 0.2175], ["O", "2i", 0.472, 0.2314, 0.521]], "relaxed_in": "r²SCAN+U (U = 1 eV on V)", "starting_structure": "a calculated one from the Materials Project", "slab": {"atoms": 126, "thickness_A": 17.9, "surface_cell": {"a": 7.91, "b": 12.32, "gamma": 101.3}}}, "values": {"surface_energy_J_per_m2": 0.69, "ionisation_energy_eV": 4.86, "electron_affinity_eV": 3.29, "ionisation_energy_hse06_eV": 5.8, "electron_affinity_hse06_eV": 2.56, "gap_at_face_eV": 1.57, "tensile_surface_stress_averaged_over_directions_N_per_m": 0.1, "outer_atoms_move_out_from_slab_middle_A": {"Ba": -0.2}, "moment_within_spheres_of_topmost_atoms_μB": {"V": 1.51}, "their_moment_within_spheres_in_the_crystal_μB": {"V": 1.54}}, "ground_state": {"method": "r²SCAN+U", "program": "dft", "energy_above_hull_meV_per_atom": 0, "magnetic_order": "ferromagnetic", "kind_of_order_is_decided_in_this_method": false}, "notes_on_the_results": {"notes": ["Relaxing moves Ba atoms by up to 1.2 Å, so the values are of a face that has rearranged, and may no longer end as it was cut.", "In HSE06 the crystal and the slab may have their open shells in different states, so its band edges are less sure.", "The surface stress isn't converged with thickness: a thinner slab gives 0.5 N/m.", "In the slab's middle, the orbitals that have a U started from the crystal's own filling. Near its faces they went on from a thinner slab's, which had started from that too. The free atoms were slightly shaken. Some or all of the outer V ions ended in another filling than the crystal's. The outer ions' other fillings weren't searched, and one may lie lower.", "The remaining notes are on the crystal's structure and ground state.", "The magnetic order is undecided, since the lowest states are too close to rank with confidence.", "The gap depends on the order: in r²SCAN+U and on the same k-points, another state, with opposed spins and no net moment, has a gap that is 0.18 eV wider."]}, "run_times": {"this_property": ["The learned potential PET-OMat, first guess at the structure, which DFT may not use (21 atoms): 9 s on 4 vCPUs (AMD EPYC).", "The learned potential PET-OMat, screening and relaxations of candidate slabs, 5 runs: from 2.2 min (at most 96 atoms, 1 face) to 12 min (at most 96 atoms, 14 faces) on 16 vCPUs (AMD EPYC), summing to 27 min.", "r²SCAN+U relaxation in a fixed cell, 9 runs (spin-polarised): from 40 s (21 atoms, 60 k-points, 6 steps) to 17 min (126 atoms, 6 k-points, cell with vacuum, 8 steps) on 16 vCPUs (AMD EPYC), summing to 36 min.", "r²SCAN+U single point, 12 runs (spin-polarised): from 15 s (21 atoms, 60 k-points) to 3.0 min (126 atoms, 6 k-points, cell with vacuum) on 16 vCPUs (AMD EPYC), summing to 13 min.", "r²SCAN+U single point with band energies, 4 runs (spin-polarised): from 10 s (21 atoms, 30 k-points, bands at 1 k-point) to 7.1 min (126 atoms, 6 k-points, bands at 17 k-points, cell with vacuum) on 16 vCPUs (AMD EPYC), summing to 13 min.", "HSE06 single point with band energies (21 atoms, 30 k-points, bands at 3 k-points, spin-polarised): 69 s on 16 vCPUs (AMD EPYC).", "HSE06 single point, 2 runs (42 atoms, 4 k-points, spin-polarised, cell with vacuum): 29 to 76 min each on 16 vCPUs (AMD EPYC).", "HSE06 single point (84 atoms, 2 k-points, spin-polarised, cell with vacuum): 55 min on 32 vCPUs (AMD EPYC).", "Together these used 82 vCPU-hours.", "These runs were for 3 cuts of its faces together."]}}